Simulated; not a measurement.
{"title": "Te in place of Ge, by its depth in H-covered Ge(001)-2×1", "sort": "surface segregation", "process": "epitaxy on Ge from the vapour, or its doping, pretreatment or contamination", "equation": "Te (deep) + Ge (shallow) → Te (shallow) + Ge (deep)", "surface": "H-covered Ge(001)-2×1: rows of dimers, four to a cell. Each dangling bond bears H.", "series": [{"series": "surface segregation, as the dopant changes (crystal: Ge; face: (001)-2×1; cover: H; in a cell of four dimers)", "what_changes": "the dopant", "here": "Te"}, {"series": "surface segregation, as the crystal changes (dopant: Te; face: (001)-2×1; cover: H)", "what_changes": "the crystal", "here": "Ge, in a cell of four dimers"}, {"series": "surface segregation, as the cover changes (dopant: Te; crystal: Ge; face: (001)-2×1; in a cell of four dimers)", "what_changes": "the cover", "here": "H"}, {"series": "surface segregation, as the face changes (dopant: Te; crystal: Ge; cover: H)", "what_changes": "the face", "here": "(001)-2×1, in a cell of four dimers"}], "method": {"slab": "The slab has 14 atomic layers, and was built at the bulk's r²SCAN+rVV10 lattice constants. Its lowest two layers are held, as is the underside's ending of H. The top's reconstruction and cover were chosen, and weren't tested against others. The dopant was relaxed from the lattice's sites, and from those with four neighbours in the lattice also with one bond stretched. No other form, such as an interstitial, was searched for. For this record DFT relaxed all but the 32 held atoms of the slab's 136 (Ge₁₁₁H₂₄Te), in a periodic cell of 11.31 by 11.31 Å at 90° (1.28 nm²) that is 32.5 Å high.", "dft": "Plane-wave PAW DFT in our DFT code, with a cutoff of 510 eV (around which the plane waves fade out), a 2×2 mesh of k-points shifted from Γ by 0.5 and 0.5 of a step, Gaussian smearing of 0.02 eV and a dipole correction. Each gas is one molecule in a box, at the same cutoff. Structures were converged on r²SCAN+rVV10's own forces, to 0.03 eV/Å unless a doubt says otherwise, by our optimiser, in which a learned potential only chooses the next point. Each energy is then a single point with a search for lower electronic states, magnetic ones included. The values in HSE06-D3(BJ), rev-vdW-DF2 and RPBE are such single points on r²SCAN+rVV10's structures, and not those methods' own minima or saddles. RPBE has no dispersion term, so can put a state that dispersion binds, as it does a large adsorbed molecule, far too high.", "search": "Each slab was relaxed by DFT from the built lattice, with no search for rebuilt forms, so a lower form may exist.", "warnings": "The optimiser's points go through the program's interface for dynamics, which can warn of a trajectory's energy whenever the search jumps to an unrelated structure. A real change of electronic state at a given structure shows against its single point, and is then listed as a doubt."}, "known_errors": ["This sort of step missed our check against measurements. Against 6 measured segregation enthalpies on Si(001) and Ge(001), r²SCAN+rVV10 was off by 0.29 eV on average (53% of their mean size), and too low in 4. On the same structures the error was 0.30 eV (53%) in HSE06-D3(BJ), 0.26 eV (47%) in rev-vdW-DF2, 0.28 eV (51%) in RPBE. Of 9 differences over 0.3 eV between those cases, r²SCAN+rVV10 had the right sign in 8, and was off by 0.39 eV (72%) on average. The references are all one laboratory's, from growth that may not have reached equilibrium, and no compound was checked.", "On our structures, mostly of non-metals, VASP's single points repeated 133 of r²SCAN+rVV10's barriers to 0.008 eV on average (1% of their mean size), and 159 reaction energies to 0.012 eV (1%). A finer k-mesh moved such values by under 0.01 eV on average (under 1%), and by 0.17 eV at most.", "Segregation energies can depend more on the k-mesh than that average, where the dopant gives a carrier. A dopant can also give its carrier to the surface's own states, and its energy then needn't have levelled off by the deep reference's layer.", "Energies are electronic ones, extrapolated to no smearing, with no zero-point, thermal or entropy terms and no spin–orbit coupling. They hold for this slab and coverage, and the slab's size wasn't varied for this case."], "doubts": ["Some of these results are doubtful; see the notes after them."], "values": [{"quantity": "segregation energy to the top atomic layer, with further reactions", "definition": "The neutral slab's energy with the Te atom there, less that with it in the ninth atomic layer, so it's negative where the shallower site is favoured. There is one Te atom to 128 Å² of the face, so neither state is the dilute bulk's. In a covered site the Te atom starts bonded to that site's H. It isn't that of the equation as written, since other bonds have changed too (in the state “Te in the top atomic layer”, Te6–Ge12 and Te6–Ge13 parted).", "eV": {"r²SCAN+rVV10": -0.82, "HSE06-D3(BJ)": -0.88, "rev-vdW-DF2": -0.73, "RPBE": -0.92}, "agreement": "The slab's 3 methods with dispersion agree on the sign, and span 0.15 eV, or 18% of r²SCAN+rVV10's value. RPBE, without dispersion, has the same sign as r²SCAN+rVV10."}, {"quantity": "segregation energy to the second atomic layer", "definition": "The neutral slab's energy with the Te atom there, less that with it in the ninth atomic layer, so it's negative where the shallower site is favoured. There is one Te atom to 128 Å² of the face, so neither state is the dilute bulk's. In a covered site the Te atom starts bonded to that site's H.", "eV": {"r²SCAN+rVV10": -0.57, "HSE06-D3(BJ)": -0.61, "rev-vdW-DF2": -0.4, "RPBE": -0.44}, "agreement": "The slab's 3 methods with dispersion agree on the sign, and span 0.21 eV, or 37% of r²SCAN+rVV10's value. RPBE, without dispersion, has the same sign as r²SCAN+rVV10."}, {"quantity": "segregation energy to the third atomic layer (between the dimer rows)", "definition": "As for the value before, at this site.", "eV": {"r²SCAN+rVV10": -0.26, "HSE06-D3(BJ)": -0.35, "rev-vdW-DF2": -0.18, "RPBE": -0.25}, "agreement": "The slab's 3 methods with dispersion agree on the sign, and span 0.17 eV, or 65% of r²SCAN+rVV10's value. RPBE, without dispersion, has the same sign as r²SCAN+rVV10."}, {"quantity": "segregation energy to the third atomic layer (under a dimer row)", "definition": "As for the value before, at this site.", "eV": {"r²SCAN+rVV10": -0.88, "HSE06-D3(BJ)": -1.08, "rev-vdW-DF2": -0.77, "RPBE": -0.83}, "agreement": "The slab's 3 methods with dispersion agree on the sign, and span 0.31 eV, or 35% of r²SCAN+rVV10's value. RPBE, without dispersion, has the same sign as r²SCAN+rVV10."}, {"quantity": "segregation energy to the fourth atomic layer (between the dimer rows)", "definition": "As for the value before, at this site.", "eV": {"r²SCAN+rVV10": -0.18, "HSE06-D3(BJ)": -0.15, "rev-vdW-DF2": -0.18, "RPBE": -0.21}, "agreement": "The slab's 3 methods with dispersion agree on the sign, and span 0.03 eV, or 17% of r²SCAN+rVV10's value. RPBE, without dispersion, has the same sign as r²SCAN+rVV10."}, {"quantity": "segregation energy to the fourth atomic layer (under a dimer row)", "definition": "As for the value before, at this site.", "eV": {"r²SCAN+rVV10": 0.13, "HSE06-D3(BJ)": 0.15, "rev-vdW-DF2": 0.07, "RPBE": 0.09}, "agreement": "The slab's 3 methods with dispersion agree on the sign, and span 0.08 eV, or 62% of r²SCAN+rVV10's value. RPBE, without dispersion, has the same sign as r²SCAN+rVV10."}, {"quantity": "segregation energy to the sixth atomic layer", "definition": "As for the value before, at this site.", "eV": {"r²SCAN+rVV10": 0.0, "HSE06-D3(BJ)": -0.01, "rev-vdW-DF2": -0.02, "RPBE": -0.02}, "agreement": "The slab's 3 methods with dispersion span 0.02 eV."}, {"quantity": "segregation energy to the top atomic layer, with that site's H gone to the gas as ½ H₂", "definition": "The energy of the slab with a bare Te atom in its top layer and of half a H₂ molecule, less that of the wholly covered slab with the Te atom in the ninth atomic layer.", "eV": {"r²SCAN+rVV10": -1.81, "HSE06-D3(BJ)": -1.79, "rev-vdW-DF2": -1.65, "RPBE": -1.76}, "agreement": "The slab's 3 methods with dispersion agree on the sign, and span 0.16 eV, or 9% of r²SCAN+rVV10's value. RPBE, without dispersion, has the same sign as r²SCAN+rVV10."}], "notes": ["HSE06-D3(BJ)'s values are less sure, since the program warned of the state “Te in the fourth atomic layer (under a dimer row)”, the state “Te in the sixth atomic layer” and the state “Te in the ninth atomic layer” (gap may close).", "In HSE06-D3(BJ) the total moment of the state “Te in the top atomic layer, without that site's H” doesn't fit the number of electrons, since levels are partly filled over the k-points. A state with a gap may lie lower in that method."], "states": {"about": "All of these are r²SCAN+rVV10's, unless a key names another method. An atom's number is its place in the cell, and a bonded neighbour is any atom within about 1.3 times the sum of the covalent radii, which at a saddle can be a mere contact. Bader's charges are left out where their basins were doubtful, and on a slab with covalent bonds between like atoms, where their signs can mislead. Löwdin's are on another scale, and are too positive by the electrons that their orbitals miss, as their mean shows. A slab's gap and edges are those of the whole thin slab at its k-points, surface states and underside included, so they aren't the material's own. Those points omit Γ, so they can overstate even the slab's gap, and serve only to compare states. Where a molecule has no bound empty level, its LUMO is a state of its box. The dipole is the whole cell's, and is positive where its positive end is on top.", "each": [{"state": "Te in the top atomic layer", "formula": "Ge₁₁₁H₂₄Te", "forms_relaxed_by_dft": 1, "bonded_neighbours_Å": {"Te6": "H135 1.68, Ge8 2.61"}, "loewdin_charges_e": {"Te6": 0.06, "mean of all atoms": 0.03}, "gap_eV": {"r²SCAN+rVV10": 0.25, "HSE06-D3(BJ)": 0.46}, "band_edges_from_the_vacuum_eV": {"r²SCAN+rVV10": {"highest_filled": -4.74, "lowest_empty": -4.49}, "HSE06-D3(BJ)": {"highest_filled": -4.86, "lowest_empty": -4.4}}, "dipole_e_Å": 0.01, "positions_Å": "Te6 6.92 6.94 26.81; Ge8 8.42 8.42 25.27; H135 7.62 7.64 28.16"}, {"state": "Te in the second atomic layer", "formula": "Ge₁₁₁H₂₄Te", "forms_relaxed_by_dft": 2, "bonded_neighbours_Å": {"Te12": "Ge4 2.70, Ge6 2.70, Ge22 2.77, Ge20 2.89"}, "loewdin_charges_e": {"Te12": 0.33, "mean of all atoms": 0.03}, "gap_eV": {"r²SCAN+rVV10": 0.51, "HSE06-D3(BJ)": 0.68}, "band_edges_from_the_vacuum_eV": {"r²SCAN+rVV10": {"highest_filled": -3.97, "lowest_empty": -3.46}, "HSE06-D3(BJ)": {"highest_filled": -3.95, "lowest_empty": -3.27}}, "dipole_e_Å": 0.19, "positions_Å": "Ge4 9.48 3.44 25.50; Ge6 6.27 6.65 25.50; Te12 7.12 4.29 24.50; Ge20 5.63 2.80 22.53; Ge22 8.51 5.68 22.56"}, {"state": "Te in the third atomic layer (between the dimer rows)", "formula": "Ge₁₁₁H₂₄Te", "forms_relaxed_by_dft": 2, "bonded_neighbours_Å": {"Te20": "Ge9 2.67, Ge27 2.68, Ge26 2.68, Ge12 2.99"}, "loewdin_charges_e": {"Te20": 0.36, "mean of all atoms": 0.03}, "gap_eV": {"r²SCAN+rVV10": 0.57, "HSE06-D3(BJ)": 0.79}, "band_edges_from_the_vacuum_eV": {"r²SCAN+rVV10": {"highest_filled": -4.24, "lowest_empty": -3.67}, "HSE06-D3(BJ)": {"highest_filled": -4.28, "lowest_empty": -3.49}}, "dipole_e_Å": 0.0, "positions_Å": "Ge9 4.05 1.22 23.95; Ge12 7.21 4.38 24.66; Te20 5.68 2.85 22.60; Ge26 7.17 1.28 21.02; Ge27 4.11 4.35 21.02"}, {"state": "Te in the third atomic layer (under a dimer row)", "formula": "Ge₁₁₁H₂₄Te", "forms_relaxed_by_dft": 2, "bonded_neighbours_Å": {"Te22": "Ge30 2.64, Ge28 2.64, Ge14 2.66"}, "loewdin_charges_e": {"Te22": 0.28, "mean of all atoms": 0.03}, "gap_eV": {"r²SCAN+rVV10": 1.07, "HSE06-D3(BJ)": 1.43}, "band_edges_from_the_vacuum_eV": {"r²SCAN+rVV10": {"highest_filled": -4.93, "lowest_empty": -3.86}, "HSE06-D3(BJ)": {"highest_filled": -5.09, "lowest_empty": -3.66}}, "dipole_e_Å": -0.13, "positions_Å": "Ge14 9.85 7.02 24.03; Te22 8.34 5.51 22.45; Ge28 10.00 4.17 20.90; Ge30 7.00 7.18 20.90"}, {"state": "Te in the fourth atomic layer (between the dimer rows)", "formula": "Ge₁₁₁H₂₄Te", "forms_relaxed_by_dft": 2, "bonded_neighbours_Å": {"Te27": "Ge20 2.75, Ge21 2.75, Ge35 2.76, Ge38 2.76"}, "loewdin_charges_e": {"Te27": 0.32, "mean of all atoms": 0.03}, "gap_eV": {"r²SCAN+rVV10": 0.19, "HSE06-D3(BJ)": 0.28}, "band_edges_from_the_vacuum_eV": {"r²SCAN+rVV10": {"highest_filled": -3.72, "lowest_empty": -3.53}, "HSE06-D3(BJ)": {"highest_filled": -3.62, "lowest_empty": -3.34}}, "dipole_e_Å": 0.16, "positions_Å": "Ge20 5.79 2.70 22.92; Ge21 2.69 5.79 22.93; Te27 4.24 4.24 21.26; Ge35 2.71 2.71 19.55; Ge38 5.77 5.77 19.55"}, {"state": "Te in the fourth atomic layer (under a dimer row)", "formula": "Ge₁₁₁H₂₄Te", "forms_relaxed_by_dft": 2, "bonded_neighbours_Å": {"Te30": "Ge22 2.68, Ge24 2.68, Ge40 2.71, Ge38 2.71"}, "loewdin_charges_e": {"Te30": 0.38, "mean of all atoms": 0.03}, "gap_eV": {"r²SCAN+rVV10": 0.12, "HSE06-D3(BJ)": 0.15}, "band_edges_from_the_vacuum_eV": {"r²SCAN+rVV10": {"highest_filled": -3.64, "lowest_empty": -3.52}, "HSE06-D3(BJ)": {"highest_filled": -3.5, "lowest_empty": -3.35}}, "dipole_e_Å": 0.21, "positions_Å": "Ge22 8.64 5.50 22.55; Ge24 5.50 8.64 22.56; Te30 7.07 7.07 21.05; Ge38 5.44 5.45 19.62; Ge40 8.70 8.70 19.62"}, {"state": "Te in the sixth atomic layer", "formula": "Ge₁₁₁H₂₄Te", "forms_relaxed_by_dft": 2, "bonded_neighbours_Å": {"Te44": "Ge52 2.70, Ge36 2.74, Ge38 2.74, Ge54 2.75"}, "loewdin_charges_e": {"Te44": 0.33, "mean of all atoms": 0.03}, "gap_eV": {"r²SCAN+rVV10": 0.14, "HSE06-D3(BJ)": 0.21}, "band_edges_from_the_vacuum_eV": {"r²SCAN+rVV10": {"highest_filled": -3.8, "lowest_empty": -3.66}, "HSE06-D3(BJ)": {"highest_filled": -3.67, "lowest_empty": -3.46}}, "dipole_e_Å": 0.09, "positions_Å": "Ge36 8.56 2.55 19.94; Ge38 5.38 5.73 19.94; Te44 7.04 4.21 18.38; Ge52 5.51 2.68 16.78; Ge54 8.62 5.79 16.77"}, {"state": "Te in the ninth atomic layer", "formula": "Ge₁₁₁H₂₄Te", "forms_relaxed_by_dft": 2, "bonded_neighbours_Å": {"Te70": "Ge59 2.71, Ge77 2.73, Ge76 2.73, Ge62 2.75"}, "loewdin_charges_e": {"Te70": 0.33, "mean of all atoms": 0.03}, "gap_eV": {"r²SCAN+rVV10": 0.23, "HSE06-D3(BJ)": 0.32}, "band_edges_from_the_vacuum_eV": {"r²SCAN+rVV10": {"highest_filled": -3.86, "lowest_empty": -3.63}, "HSE06-D3(BJ)": {"highest_filled": -3.73, "lowest_empty": -3.4}}, "dipole_e_Å": -0.01, "positions_Å": "Ge59 4.12 4.12 15.64; Ge62 7.26 7.26 15.75; Te70 5.70 5.70 14.10; Ge76 7.23 4.08 12.53; Ge77 4.08 7.23 12.53"}, {"state": "Te in the top atomic layer, without that site's H", "formula": "Ge₁₁₁H₂₃Te", "forms_relaxed_by_dft": 1, "bonded_neighbours_Å": {"Te6": "Ge8 2.68, Ge13 2.72, Ge12 2.72"}, "loewdin_charges_e": {"Te6": 0.19, "mean of all atoms": 0.03}, "gap_eV": {"r²SCAN+rVV10": 0.0, "HSE06-D3(BJ)": 0.0}, "dipole_e_Å": 0.27, "positions_Å": "Te6 6.19 6.19 25.62; Ge8 8.07 8.07 25.21; Ge12 7.19 4.30 23.94; Ge13 4.30 7.19 23.94"}, {"state": "H₂ in the gas", "formula": "H₂", "bonded_neighbours_Å": {"H1": "H2 0.74"}, "loewdin_charges_e": {"H1": 0.04, "mean of all atoms": 0.04}, "homo_lumo_gap_eV": {"r²SCAN+rVV10": 10.91, "HSE06-D3(BJ)": 11.48}}]}, "notes_on_the_results": {"doubts": ["As DFT relaxed the state “Te in the top atomic layer”, Te6–Ge12 and Te6–Ge13 parted.", "The slab is bonded otherwise in the state “Te in the top atomic layer” than in “Te in the ninth atomic layer” (Te6–Ge12 and Te6–Ge13 parted), so the energy between them includes that rebuilding.", "The slab is bonded otherwise in the state “Te in the third atomic layer (under a dimer row)” than in “Te in the ninth atomic layer” (Ge12–Te22 parted), so the energy between them includes that rebuilding."]}, "run_times": ["r²SCAN+rVV10 relaxation in our DFT code, with the learned potential PET-MAD choosing the steps, 15 runs (136 atoms): 147 to 904 s each on 16 vCPUs (AMD EPYC, Intel Xeon).", "r²SCAN+rVV10 single point in our DFT code, with a search for lower electronic states, 15 runs (136 atoms): 347 to 892 s each on 16 vCPUs (AMD EPYC, AMD EPYC 9755, Intel Xeon 6975P-C, Intel Xeon Platinum 8488C).", "r²SCAN+rVV10 relaxation in our DFT code, with the learned potential PET-MAD choosing the steps (135 atoms): 373 s on 32 vCPUs (AMD EPYC).", "r²SCAN+rVV10 single point in our DFT code, with a search for lower electronic states (135 atoms): 177 s on 32 vCPUs (AMD EPYC).", "r²SCAN+rVV10 relaxation of a molecule in our DFT code, with the learned potential PET-MAD choosing the steps (2 atoms): 15 s on 8 vCPUs (AMD EPYC).", "r²SCAN+rVV10 single point of a molecule in our DFT code, with a search for lower electronic states (2 atoms): 18 s on 8 vCPUs (AMD EPYC).", "rev-vdW-DF2 single point in our DFT code, with a search for lower electronic states, 8 runs (136 atoms): 231 to 918 s each on 16 vCPUs (AMD EPYC, AMD EPYC 9755, Intel Xeon, Intel Xeon 6975P-C, Intel Xeon Platinum 8488C).", "RPBE single point in our DFT code, with a search for lower electronic states, 8 runs (136 atoms): 232 to 492 s each on 16 vCPUs (AMD EPYC, AMD EPYC 9755, Intel Xeon).", "HSE06-D3(BJ) single point in our DFT code, with a search for lower electronic states, 9 runs (135 to 136 atoms): 36 to 55 s each on one H100.", "rev-vdW-DF2 single point in our DFT code, with a search for lower electronic states (135 atoms): 149 s on 32 vCPUs (AMD EPYC).", "RPBE single point in our DFT code, with a search for lower electronic states (135 atoms): 107 s on 32 vCPUs (AMD EPYC).", "rev-vdW-DF2 single point of a molecule in our DFT code, with a search for lower electronic states (2 atoms): 9 s on 8 vCPUs (AMD EPYC).", "RPBE single point of a molecule in our DFT code, with a search for lower electronic states (2 atoms): 6 s on 8 vCPUs (AMD EPYC).", "HSE06-D3(BJ) single point of a molecule in our DFT code, with a search for lower electronic states (2 atoms): 9 s on 8 vCPUs (AMD EPYC).", "ωB97M-V single point of a molecule in our DFT code, with a search for lower electronic states (2 atoms): 22 s on 8 vCPUs (AMD EPYC)."]}